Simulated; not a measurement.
{"formula": "Ta6Rh5Pd", "space_group": "Immm", "property": "Bader charges", "method": {"name": "r²SCAN, with Bader's analysis of the density", "program": "our DFT code", "known_error": "In our tests on over 100 crystals, our DFT code's and VASP's mean charges of an element differed by 0.01 e in the median, and by about 0.3 e at most, in perchlorates, where our DFT code's match a calculation with all the electrons."}, "notes": ["Sites are numbered by element in the order of the structure's list, and are given only where an element's atoms differ by 0.05 e or more.", "A Bader charge is not an oxidation state: in a salt it's usually smaller, and in an alloy it also counts how the atoms share the space.", "Our own script averages the atoms' charges, and gives any maximum of the density on a bond between two like atoms of a non-metal or metalloid to those atoms.", "Electrons between the atoms, as in an electride, count as an atom's unless the density has a maximum there.", "The values leave out spin–orbit coupling."], "structure": {"cell": {"a": 4.022, "b": 7.757, "c": 12.051}, "sites": [["Ta", "4g", 0, 0.245, 0], ["Ta", "8l", 0, 0.2527, 0.3323], ["Rh", "2b", 0, 0.5, 0.5], ["Rh", "4i", 0, 0, 0.1679], ["Rh", "4j", 0.5, 0, 0.3356], ["Pd", "2c", 0.5, 0.5, 0]], "relaxed_in": "r²SCAN", "starting_structure": "a calculated one from the Alexandria database"}, "values": {"mean_charges_e": {"Ta": 1.05, "Rh": -1.06, "Pd": -0.98}, "charges_of_unlike_sites_e": {"Rh1": -1.1, "Rh2": -1.07, "Rh3": -1.05}, "mean_basin_volumes_Å3": {"Ta": 13.9, "Rh": 17.4, "Pd": 17.2}}, "ground_state": {"method": "r²SCAN", "program": "our DFT code", "energy_above_hull_meV_per_atom": 35, "magnetic_order": "none"}, "run_times": {"this_property": ["Our DFT code, r²SCAN single point with Bader charges (12 atoms, 540 k-points): 14 s on 16 vCPUs (AMD EPYC)."]}}